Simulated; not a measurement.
{"formula": "PrRh3B", "space_group": "Pm-3m", "property": "optical response and colour of a metal", "method": {"name": "r²SCAN", "program": "our DFT code", "known_error": "In our tests on 21 metals, its reflectance near 633 nm missed the measured one by 4 percentage points in the median, but by 19 to 28 in copper, TiN and AuAl₂, and in an earlier test by 38 in VN."}, "notes": ["The spectrum is that of independent particles, without local fields or spin–orbit coupling. The free electrons' damping isn't calculated, but taken as 0.1 eV. The transitions between bands are smeared by 0.1 eV, and their lifetimes, which would smooth peaks and dips, are left out.", "A reflectance is a flat surface's at normal incidence, and the colour is that of its mirror reflection in daylight. They and ε are means over polarisations. The film is free-standing and has that mean ε, and the sunlight is AM1.5G. The sphere is far smaller than the wavelength, and a value for a range is a mean over photon energy.", "These are the figures of the magnetic order that is given, and can change much with that order. The plasma energy and colour can be far off if the moments are false. The 4f electrons of Pr are held in the core, so every transition from or to them is missing.", "The lowest plasmon is taken as the first energy at which ε₁ rises through zero with an ε₂ under 2, or under 5 if that zero is sharp. The strongest peak of energy loss can lie far higher.", "The remaining notes are on the crystal's structure and ground state.", "Pr is calculated as trivalent, with its 4f electrons held in the core, so their moment and levels are left out. Its PAW file is pslibrary's, regenerated with an added f projector that was set by agreement with VASP."], "caution": "The crystal's structure or ground state is in some doubt; see the notes after the results.", "values": {"unscreened_plasma_energy_of_free_electrons_eV": 3.75, "lowest_plasmon_eV": 7.49, "interband_onset_eV": null, "reflectance_percent": {"450 nm": 56, "550 nm": 52, "633 nm": 54, "650 nm": 54}, "permittivity_at_633_nm": {"ε1": 12, "ε2": 27}, "interband_ε2": {"0.5 eV": 17, "0.75 eV": 15, "1 eV": 10, "1.25 eV": 14, "1.5 eV": 18, "2 eV": 26, "3 eV": 16, "5 eV": 10}, "colour_CIELAB": {"L*": 78, "a*": 0, "b*": -3, "C*": 3}, "sunlight_absorbed_by_an_opaque_piece_percent": 49, "daylight_through_a_10_nm_film_percent": 17, "absorption_of_a_small_sphere_in_water_um2_per_um3": {"400 to 700 nm": 11, "700 to 1350 nm": 3.6}, "mean_interband_ε2_from_800_to_2500_nm": 14}, "structure": {"cell": {"a": 4.246}, "sites": [["Pr", "1a", 0, 0, 0], ["Rh", "3c", 0, 0.5, 0.5], ["B", "1b", 0.5, 0.5, 0.5]], "relaxed_in": "r²SCAN", "starting_structure": "a measured one from the Crystallography Open Database"}, "ground_state": {"method": "r²SCAN", "program": "our DFT code", "energy_above_hull_meV_per_atom": 0, "magnetic_order_without_4f_moments": "ferromagnetic", "kind_of_order_is_decided_in_this_method": false}, "notes_on_the_results": {"notes": ["The mean ε₁ first rises through zero at 0.77 eV, but with an ε₂ of 18 that is too damped to count as a plasmon. The lowest zero that is sharp, or has little loss, is the plasmon at 7.49 eV.", "Up to 8 eV, the mean ε₂ of the transitions between bands has local peaks of 30 at 2.5 eV and 15 at 4.5 eV. It is already over 1 at 0.3 eV, the lowest energy that is looked at, so no onset is given. A clear window, in which it stays under 1 just above the plasmon, is looked for only where the plasmon lies under 5 eV.", "Between 0.5 and 5 eV, a small sphere of it in water absorbs with its most prominent peak at 3.88 eV, where its cross-section for each volume is 33 μm² per μm³ and ε is 1.5 + 10i. By 5 eV that cross-section has risen further, to 51. The sphere's plasmon needs ε₁ near −3.5 and a small ε₂.", "The remaining notes are on the crystal's structure and ground state.", "The magnetic order is undecided, since the lowest states are too close to rank with confidence. DFT often gives a metal weak moments, outside its 4f shells, that the real one lacks, so this one's may not be real."]}, "run_times": {"this_property": ["Our DFT code, r²SCAN single point with independent-particle optics (5 atoms, 1,024 k-points, 44 empty bands, spin-polarised): 5.0 min on 4 vCPUs (AMD EPYC)."]}}